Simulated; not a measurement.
{"formula": "CuAuSeS3", "space_group": "P2_1/m", "property": "Bader charges", "method": {"name": "r²SCAN, with Bader's analysis of the density", "program": "our DFT code", "known_error": "In our tests on over 100 crystals, our DFT code's and VASP's mean charges of an element differed by 0.01 e in the median, and by about 0.3 e at most, in perchlorates, where our DFT code's match a calculation with all the electrons."}, "notes": ["Sites are numbered by element in the order of the structure's list, and are given only where an element's atoms differ by 0.05 e or more.", "A Bader charge is not an oxidation state: in a salt it's usually smaller, and in an alloy it also counts how the atoms share the space.", "Our own script averages the atoms' charges, and gives any maximum of the density on a bond between two like atoms of a non-metal or metalloid to those atoms.", "The values leave out spin–orbit coupling.", "The remaining notes are on the crystal's structure and ground state.", "r²SCAN puts Cu's and Ag's filled d levels too high, so such a compound's gap is typically 0.6 to 1.1 eV too narrow, and can close."], "values": {"mean_charges_e": {"Cu": 0.54, "Au": 0.27, "Se": -0.28, "S": -0.18}, "charges_of_unlike_sites_e": {"S1": -0.08, "S2": -0.23}, "mean_basin_volumes_Å3": {"Cu": 14.1, "Au": 20.9, "Se": 24.5, "S": 21.3}}, "structure": {"cell": {"a": 4.621, "b": 6.937, "c": 7.746, "beta": 96.67}, "sites": [["Cu", "2e", 0.4333, 0.25, 0.3497], ["Au", "2a", 0, 0, 0], ["Se", "2e", 0.6463, 0.25, 0.0762], ["S", "2e", 0.5919, 0.25, 0.6392], ["S", "4f", 0.1271, 0.5137, 0.3071]], "relaxed_in": "r²SCAN", "starting_structure": "a calculated one from the Open Quantum Materials Database"}, "ground_state": {"method": "r²SCAN", "program": "our DFT code", "energy_above_hull_meV_per_atom": 47, "magnetic_order": "none"}, "run_times": {"this_property": ["Our DFT code, r²SCAN single point with Bader charges (12 atoms, 160 k-points): 44 s on 4 vCPUs (AMD EPYC)."]}}